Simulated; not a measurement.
{"formula": "FeCo2Ge2", "space_group": "Pmma", "property": "orbital make-up of the electronic states", "method": {"name": "r²SCAN, with Löwdin's projections of the states", "program": "our DFT code", "known_error": "In our tests on 61 crystals, our DFT code and VASP agreed within 0.05 eV on a centre and 1 point on a share nine times in ten, but another choice of orbitals often changes a share by 10 to 60% of itself, and typically moves a centre by 0.1 eV, or by 0.3 for an early metal's d and 0.7 for a metal's p."}, "notes": ["Our DFT code projects the states on free atoms' orbitals, made orthogonal by Löwdin's method, and our own script averages over energy, so counts and shares are approximate.", "A shell's centre is the mean energy of the middle 80% of its filled states, over all its element's atoms, and its marks are the means around their 10% and 90% points. Its count includes its share of the bonds, so a formally empty shell has one too.", "Energies are from the Fermi level, and states are counted down to −12 eV, or −17 for Ge 4s and Ge 4p. A shell may have gaps between its marks, so its centre is a mean and needn't be a level. Weight in a distant band can pull a mark far out, and the centre too.", "Densities of states are of both spins, and are converged to about 5%, except beside narrow peaks and in dips. Those at the Fermi level are averaged over about 0.1 eV, so beside a steep edge they take in its tail.", "The rest of the states lies in shells that aren't named, such as most elements' outer s, or in no orbital, as between the atoms. Most metals' empty p shells aren't projected on, so their neighbours' counts and shares take in part of that weight.", "The remaining notes are on the crystal's structure and ground state.", "r²SCAN puts the magnetic metals Cr, Fe and Co too low in energy beside many of their compounds, so one that has been made can seem unstable, most of all where that element is among its competing phases.", "r²SCAN can give a metal moments that are too large, or that the real one lacks, and can choose the wrong order."], "caution": "The crystal's structure or ground state is in some doubt; see the notes after the results.", "values": {"filled_shells": {"Fe 3d": {"electrons_per_atom": 6.7, "centre_eV": -3.0, "lower_mark_eV": -5.0, "upper_mark_eV": -1.0}, "Co 3d": {"electrons_per_atom": 8.0, "centre_eV": -2.13, "lower_mark_eV": -4.4, "upper_mark_eV": -0.6}, "Ge 4s": {"electrons_per_atom": 1.5, "centre_eV": -9.5, "lower_mark_eV": -11.6, "upper_mark_eV": -4.8}, "Ge 4p": {"electrons_per_atom": 3.0, "centre_eV": -4.22, "lower_mark_eV": -7.6, "upper_mark_eV": -1.5}}, "states_at_the_fermi_level_per_eV_per_atom": 0.71, "mean_states_per_eV_per_atom_in_ranges_from_the_fermi_level": {"−1.5 to 0 eV": 1.03, "−0.3 to 0 eV": 0.65, "0 to 0.3 eV": 0.6, "0 to 1.5 eV": 0.64}, "shares_at_the_fermi_level_percent": {"Co 3d": 60, "Fe 3d": 19, "Ge 4p": 13, "Ge 4s": 2, "the rest": 6}, "states_at_the_fermi_level_per_eV_per_atom_of_its_element": {"Fe 3d": 0.68, "Co 3d": 1.07, "Ge 4s": 0.035, "Ge 4p": 0.23}}, "structure": {"cell": {"a": 4.974, "b": 3.788, "c": 6.719}, "sites": [["Fe", "2a", 0, 0, 0], ["Co", "2d", 0, 0.5, 0.5], ["Co", "2f", 0.25, 0.5, 0.165], ["Ge", "2e", 0.25, 0, 0.3828], ["Ge", "2f", 0.25, 0.5, 0.8044]], "relaxed_in": "r²SCAN", "starting_structure": "a calculated one from the Alexandria database"}, "ground_state": {"method": "r²SCAN", "program": "our DFT code", "energy_above_hull_meV_per_atom": 110, "magnetic_order": "ferromagnetic", "kind_of_order_is_decided_in_this_method": false}, "notes_on_the_results": {"notes": ["Within 1.5 eV of the Fermi level the density of states, per eV and atom and averaged over about 0.1 eV, is highest (1.35) at −1.15 eV. Within 1.5 eV of the Fermi level it is lowest (0.51) at +0.40 eV.", "The remaining notes are on the crystal's structure and ground state.", "The magnetic order is undecided, since the lowest states are too close to rank with confidence."]}, "run_times": {"this_property": ["Our DFT code, r²SCAN single point with density of states, 2 runs (10 atoms, 2,210-point k-mesh for the density of states, spin-polarised): 60 s (378 k-points) and 1.8 min (1,232 k-points) on 16 vCPUs (AMD EPYC)."]}}